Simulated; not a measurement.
{"formula": "EuMnH5", "space_group": "Pnma", "property": "Mössbauer parameters", "of": {"nucleus": "151Eu"}, "method": {"name": "r²SCAN", "program": "dft", "known_error": "In our tests its isomer shifts missed 26 measured ones by 1.3 mm/s on average, of a range of 14."}, "notes": ["The parameters are for atoms at rest. Velocities are for the γ ray of 21.54 keV. The coupling is eQVzz, for the ground level's tabulated quadrupole moment Q of +903 mb (Stone, IAEA, INDC(NDS)-0833, 2021).", "The isomer shift is against EuF₃, from the density at the nucleus by a straight line that is fitted to the measured shifts of 26 sites. It spreads the shifts of Eu(II) about half as widely again as they are measured. For Eu(III) it has held only in oxides and a fluoride. Beside Cl and Br, r²SCAN left that ion partly divalent, and its shift 4 mm/s too low. We haven't compared this nucleus's calculated couplings with measured ones.", "Spin–orbit coupling is left out, which can move the gradients at and beside Eu. In our tests it moved some heavy elements' by next to nothing, and Bi's in Bi₂Se₃ by over half.", "The gradients are those of the magnetic state, whose order, uneven filling of the orbitals or slight distortion can give a site a gradient or an asymmetry that the structure's symmetry forbids.", "In a metal, Eu that is really trivalent or of intermediate valence can come out too nearly divalent, with a shift that is several mm/s too low.", "The remaining notes are on the crystal's structure and ground state.", "r²SCAN can make the volume of a compound of divalent Eu 5% too small.", "r²SCAN can give a metal moments that are too large, or that the real one lacks, and can choose the wrong order."], "caution": "The crystal's structure or ground state is in some doubt; see the notes after the results.", "structure": {"cell": {"a": 4.344, "b": 4.81, "c": 11.607}, "sites": [["Eu", "4c", 0.238, 0.25, 0.1015], ["Mn", "4c", 0.2083, 0.25, 0.8222], ["H", "4c", 0.4273, 0.25, 0.5891], ["H", "8d", 0.0101, 0.5329, 0.2534], ["H", "8d", 0.2028, 0.5097, 0.4175]], "relaxed_in": "r²SCAN", "starting_structure": "a guess, made by putting other elements into another crystal's structure, and relaxing or resizing it with learned potentials"}, "values": {"sites": {"Eu": {"isomer_shift_mm_per_s": -9.6, "quadrupole_coupling_mm_per_s": 6.06, "Vzz_1e21_V_per_m2": 4.82, "asymmetry": 0.29, "Vzz_axis": "at 44° to its shortest bond (to H)"}}}, "ground_state": {"method": "r²SCAN", "program": "dft", "energy_above_hull_meV_per_atom": 0, "magnetic_order": "ferrimagnetic", "kind_of_order_is_decided_in_this_method": false}, "notes_on_the_results": {"notes": ["No hyperfine field is given, since in our tests at Eu and Gd its contact part was 3 to 8 times the whole measured field.", "The remaining notes are on the crystal's structure and ground state.", "The magnetic order is undecided, since the lowest states are too close to rank with confidence.", "r²SCAN puts europium's filled 4f states too high, which often closes a gap, and then makes its magnetic order unreliable. In that functional the crystal's electrons nearly fill whole bands, so the real one may well be a semiconductor."]}, "run_times": {"this_property": ["r²SCAN single point with electric field gradients, 2 runs (28 atoms, spin-polarised): 29 s (210 k-points) and 47 s (432 k-points) on 16 vCPUs (AMD EPYC)."]}}